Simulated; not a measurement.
{"step": "RuF5* → RuF4* + F*", "covered_by": "CO*, 8 in the cell, or 7.9 a nm²", "face": "Ru(0001)", "about": "Part of a network of reactions for the thermal atomic layer deposition of Ru on itself. The slab was cut from the crystal at rev-vdW-DF2's lattice (a = 2.711, c = 4.276 Å), and is 6.4 Å thick, with its lowest 50% of atoms held. In rev-vdW-DF2's tests of this slab with Cl, CO and an adatom, a finer k-mesh than the energies' moved an energy of adsorption by up to 0.01 eV (0.5%), a wider cell (where the site was the same) by 0.01 eV (0.6%), and more held layers by 0.07 eV (3.3%), where the percentages are of those energies' mean size.", "method": "Plane-wave PAW DFT in our DFT code. rev-vdW-DF2 made the structures and vibrations, from starts that learned potentials proposed, and r²SCAN+rVV10, optB88-vdW and RPBE are single points on those structures. optB88-vdW is close kin to rev-vdW-DF2, so their agreement shows little. RPBE has no dispersion, so it binds large fragments too weakly, to the slab and to each other. A star marks what is adsorbed. Energies are electronic, with no zero-point energy unless they say so. PET-MAD ran with D3 dispersion. The slab is Ru64, with its lowest 32 atoms held, in a cell of 1.02 nm² by 22.5 Å, with a dipole correction. Its k-mesh is 2×2 shifted for structures and 3×3 shifted for energies, which are extrapolated from a Gaussian smearing of 0.2 eV. Each energy had a search for lower electronic states. rev-vdW-DF2's also tested for a magnet, and the other methods have spin only where it found one. In a bond or a structure the slab's atoms are marked (s) and the layer's (l), and z is from the slab's highest atom under the layer alone. Atoms count as bonded within 1.22 times the sum of their covalent radii plus 0.1 Å, and hollows of different stacking aren't told apart. Wavenumbers are with the slab held still, so by the reduced mass the stretch of a bond to one of its atoms is too low, by up to about half where that atom is much the lighter. The layer is held still too, so the stretch of a heavy atom's bond to one of its light atoms can be several times too low. The layer's copies are spectators, and whatever the equation names is added to them. Every structure has that same count, which stay whole on the slab but are arranged anew, and its energy is taken against the layer alone, as its own search arranged it, which needn't be the lowest way. What is added can squeeze the spectators into the rest of a small cell, which can cost more than on a wide face at this coverage. Only a metal atom that is added, bare or in a complex, may bond to spectators, and not if one of its ligands is their like. Any other bond to one counts as another species, and so as another step. Whether such a layer would form, or last at a process's temperature, isn't tested here. Each reactant and product is at its lowest found, in a cell of its own with the whole layer. But RuF5* was sought by landing the free molecule, so a lower form may lie behind a barrier. A path may pass through such a form, and the values still count from the given one.", "the_layer_alone_in_rev-vdW-DF2": {"copies_by_their_bonds": {"C to 1 Ru": 8}}, "search": "The learned potential PET-MAD began 18 scans and 40 guesses with the bonds half made, tried tops in 64 further arrangements of the spectators, and refined the lowest. DFT tried 3 of its lowest paths, and a lower one may exist. Moves between sites, of the spectators too, are taken to be faster than the step.", "known_errors": ["Against 15 barriers of small molecules on Ru, Rh, Ir and NiAl, derived from measurements (three are those of functionals that match molecular beams, one of them RPBE), the mean absolute error was 0.41 eV (46% of the mean size) in rev-vdW-DF2, 0.50 (55%) in r²SCAN+rVV10, 0.35 (39%) in optB88-vdW and 0.16 (18%) in RPBE. On average rev-vdW-DF2 put the 7 from the gas 0.56 eV (77%) too low, the 5 splittings on the surface 0.29 eV (31%) too low and the 3 recombinations 0.28 eV (22%) too high. In rev-vdW-DF2, 29 differences between them of over 0.2 eV (0.87 on average) were 58% off, and 86% had the right sign. So rev-vdW-DF2 missed our pass mark (0.2 eV and 25%, with differences under 50% off and 85% right in sign). RPBE met it. Trends between faces are barely tested. No measured case had a halogen, a precursor or a large ligand, or was on Mo or a silicide.", "In all 26 whole reactions that were checked against tabulated enthalpies (of metal halides, carbonyls and RuO₄), all four methods put the way from the gaseous precursor to the film too far uphill, by a mean 1.6 to 1.9 eV a molecule (47% to 57% of the mean size). Their spread doesn't show this error, and how it's shared among the steps is unknown.", "That check is of clean faces. Among spectators only two values were checked, water's binding among O on Ru and CO's barrier to burning among O on Rh (with 0.44 of a layer, against the measured 0.5), and the mean absolute error was 0.18 eV (20% of the mean size) in rev-vdW-DF2, 0.33 (37%) in r²SCAN+rVV10, 0.18 (21%) in optB88-vdW and 0.27 (30%) in RPBE. These are too few for a pass.", "A lower arrangement may exist. A fragment that is no step's reactant has seldom had such a start.", "Of 161 random states and tops on covered faces, a search twice as long from another seed found one lower by over 0.1 eV for 29 (18%), by 1.12 eV at most, and only a higher one for 25. It found one for 1 of the 2 that had none.", "In 14 random cases with no spin in the narrower cells, VASP's r²SCAN+rVV10 gave the saddles' heights over their two ends within 0.008 eV of this program's on average (1.0% of their mean size), and 0.04 eV at worst."], "outcome": "The top is a saddle that was converged on DFT's forces, with a negative curvature along its mode. DFT relaxations from its two sides gave the structures before and after it. Those could stop at 0.05 eV/Å, so either may be a shelf and no true minimum.", "top_above_the_reactants_eV": {"covered": {"rev-vdW-DF2": 0.21, "r²SCAN+rVV10": 0.09, "optB88-vdW": 0.14, "RPBE": 0.16, "range": "0.12 eV, 80% of their mean size (0.12 eV without RPBE)"}, "clean": {"rev-vdW-DF2": 0.29, "r²SCAN+rVV10": 0.39, "optB88-vdW": 0.28, "RPBE": 0.26}}, "top_above_the_free_molecule_eV": {"covered": {"rev-vdW-DF2": -3.38, "r²SCAN+rVV10": -3.87, "optB88-vdW": -3.39, "RPBE": -0.56, "range": "3.31 eV, 118% of their mean size (0.49 eV without RPBE)", "signs": "agree"}, "clean": {"rev-vdW-DF2": -4.14, "r²SCAN+rVV10": -4.52, "optB88-vdW": -4.23, "RPBE": -2.56}}, "rise_of_the_top_from_the_clean_face_eV": {"rev-vdW-DF2": 0.76, "r²SCAN+rVV10": 0.64, "optB88-vdW": 0.84, "RPBE": 2.0, "range": "1.36 eV, 128% of their mean size (0.20 eV without RPBE)", "signs": "agree"}, "entrance": "PET-MAD pressed the molecule through the layer onto the slab and lifted it off in several ways, and DFT relaxed only the highest point of the lowest one or two, with the height of its centre held and springs that keep its bonds from stretching far, which can raise it. A point whose layer then moved by over 0.8 Å is passed over, so the easiest way in may be lower. It lay 3.9 Å from the slab, and at -0.31 eV against the free molecule in rev-vdW-DF2. So no clear barrier over the gas was seen, but the potential may hide one further in.", "rates": {"about": "By transition-state theory, at kT/h over the highest in free energy of the top and the two sides, with no tunnelling, diffusion or count of equivalent paths. Where two fragments meet, a constant is per site, and is to be multiplied by both coverages. The adsorbate's atoms vibrate harmonically on a rigid slab, with imaginary modes and those under 50 cm⁻¹ raised to that, which understates the entropy of what is loosely bound. They leave out the layer's own vibrations and the entropy of its arrangements. The products apart have no energy here, so no rise to them is counted.", "°C": [200, 300, 400], "forward": {"rev-vdW-DF2_zero_point_change_to_the_top_eV": -0.04, "rev-vdW-DF2_prefactor_over_the_top_at_300_°C_per_s": "1.4e+13", "log10_rate_constant_per_s": {"rev-vdW-DF2": [11.3, 11.7, 11.9], "r²SCAN+rVV10": [12.5, 12.6, 12.8], "optB88-vdW": [11.9, 12.2, 12.4], "RPBE": [11.8, 12.1, 12.3], "range": [1.2, 0.9, 0.9], "range_without_RPBE": [1.2, 0.9, 0.9]}}, "from_the_gas": {"about": "Of an ideal gas that is trapped at every collision, and then either leaves or takes this step, on 15 sites a nm². It assumes a free way to where the path begins, which may be a ready hole in the layer, so the real chance may be orders of magnitude lower.", "collisions_per_site_and_s_at_10_Pa": [5800.0, 5200.0, 4800.0], "log10_chance_per_collision_if_the_way_in_is_free": {"rev-vdW-DF2": [0.0, 0.0, 0.0], "r²SCAN+rVV10": [0.0, 0.0, 0.0], "optB88-vdW": [0.0, 0.0, 0.0], "RPBE": [-0.5, -1.3, -1.8], "range": [0.5, 1.3, 1.8], "range_without_RPBE": [0.0, 0.0, 0.0]}}}, "in_rev-vdW-DF2": {"apart": {"RuF5*": "Ru to 3 Ru; F to 1 Ru (×4)"}, "along_the_path": {"before": {"eV_against_the_top_on_the_structures_mesh": -0.15, "parting_Ru1–F4_Å": 2.02, "bonded": "Ru to 3 Ru; F to 1 Ru (×4)"}, "top": {"eV_against_the_top_on_the_structures_mesh": 0.0, "parting_Ru1–F4_Å": 2.58, "bonded": "Ru to 3 Ru; F to 1 Ru (×3); F to 2 Ru"}, "after": {"eV_against_the_top_on_the_structures_mesh": -0.09, "parting_Ru1–F4_Å": 3.14, "bonded": "Ru to 2 Ru; F to 1 Ru (×3); F to 2 Ru"}}, "at_the_top": {"bonds_to_the_slab_Å": {"Ru1–Ru(s)": [2.42, 2.78, 3.08], "F2–Ru(s)": [2.14], "F3–Ru(s)": [2.12], "F4–Ru(s)": [2.25, 2.25], "F5–Ru(s)": [2.13]}, "own_bonds_Å": {"Ru1–F2": 2.04, "Ru1–F3": 1.95, "Ru1–F5": 2.01, "Ru1–F6": 1.87}, "bader_charge_e": -1.5, "bader_charges_e": {"Ru1": 1.4, "F2": -0.61, "F3": -0.56, "F4": -0.63, "F5": -0.6, "F6": -0.5}, "work_function_eV": {"the_layer_alone": 6.34, "with_it": 6.93}, "moment_of_the_cell_μB": 0.32, "wavenumbers_cm-1": "76i 75 87 109 144 153 162 186 224 254 298 306 320 335 417 448 498 613", "to_the_nearest_spectators_Å": ["F3–C(l) 2.72", "F3–C(l) 2.72", "F2–C(l) 2.73"], "structure_Å": "Ru1 0.00 0.00 2.04; F2 -1.86 -0.85 2.00; F3 -1.08 1.63 2.05; F4 1.82 -1.78 1.65; F5 1.72 1.05 2.01; F6 0.35 -0.73 3.73; Ru(s) 0.34 -0.93 -0.17; Ru(s) -1.02 1.50 -0.07; Ru(s) 1.70 1.42 -0.10; Ru(s) -2.36 -0.93 -0.08; Ru(s) 1.70 -3.22 -0.08; Ru(s) 3.03 -0.96 -0.07; C(l) -3.76 1.29 1.85; C(l) 0.65 3.72 1.83; C(l) -0.88 -3.40 1.84"}}, "run_times": ["a search for a fragment's layers with the learned potential PET-MAD (104 atoms): 2,716 s on 16 vCPUs (AMD EPYC).", "anneals by molecular dynamics, and relaxations with a learned potential, and not DFT (80 atoms): 136 s on one shared H100.", "relaxations with a learned potential, and not DFT (80 atoms): 2 s on one shared H100.", "rev-vdW-DF2 relaxation of a slab in our DFT code, 4 runs (80 atoms): 74 to 128 s each on 16 vCPUs (AMD EPYC).", "rev-vdW-DF2 single point on a slab in our DFT code, with a search for lower electronic states, 3 runs (80 to 86 atoms): 24 to 370 s each on 16 vCPUs (AMD EPYC).", "a search for a fragment's poses with the learned potential PET-MAD (70 atoms): 633 s on 16 vCPUs (AMD EPYC).", "a search for a step's saddles with the learned potential PET-MAD, 2 runs (70 to 86 atoms): 554 to 609 s each on 16 vCPUs (AMD EPYC).", "a search for a fragment's poses among spectators with the learned potential PET-MAD (86 atoms): 1,562 s on 16 vCPUs (Intel Xeon).", "rev-vdW-DF2 search for a saddle and its ends in our DFT code, with the learned potential PET-MAD choosing the steps (86 atoms): 1,925 s on 16 vCPUs (AMD EPYC).", "r²SCAN+rVV10 single point on a slab in our DFT code, with a search for lower electronic states, 2 runs (80 to 86 atoms): 116 to 1,311 s each on 16 vCPUs (AMD EPYC, Intel Xeon).", "optB88-vdW single point on a slab in our DFT code, with a search for lower electronic states, 2 runs (80 to 86 atoms): 41 to 697 s each on 16 vCPUs (AMD EPYC, Intel Xeon).", "RPBE single point on a slab in our DFT code, with a search for lower electronic states, 2 runs (80 to 86 atoms): 36 to 531 s each on 16 vCPUs (AMD EPYC, Intel Xeon).", "rev-vdW-DF2 force constants of an adsorbate by finite differences in our DFT code (86 atoms): 2,506 s on 16 vCPUs (Intel Xeon)."]}